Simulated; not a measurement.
{"molecule": "Te(NH2)(NHtBu)", "what": "The cross section and rate for the ionisation of amido(tert-butylamido)tellurium by electrons, with its polarisability, in the gas", "formula": "C4H12N2Te", "ligands": {"NH2": "amido", "NHtBu": "tert-butylamido"}, "about": "Each species is calculated as one molecule in vacuum, in its lowest form found. Molecules are chosen to fill series, and some have never been made.", "series": ["The ions of M(NH2)(NHtBu), in the gas", "The ions of Te(NHtBu)X, in the gas", "The ions of Te(NH2)X, in the gas"], "method": {"structure": "The lowest form found of the neutral, a singlet, from starts that the learned potential OrbMol-v2 proposed. It was relaxed in ωB97X-D3(BJ), in PySCF.", "cross_section": "The binary-encounter-Bethe (BEB) model of Kim and Rudd (Phys. Rev. A 50, 3954), a formula with no fitted constant, on the binding and kinetic energies of Hartree–Fock orbitals from PySCF 2.15.1. Those are in def2-TZVP. The level with the largest share (93%) of the orbital that ωB97X-D3(BJ)'s ion lacks is moved to ωB97M-V's vertical ionisation energy, as is any that lies above that, and the others keep Hartree–Fock's energies, which are often too deep. The rates depend strongly on those levels, so they're rougher than the peak. It's the total over all the ions that a collision gives, but leaves out excitation followed by autoionisation. Orbitals of like energies are listed together. Atoms beyond Ne have that basis uncontracted, and SBKJC core potentials, after Huo and Kim (Chem. Phys. Lett. 319, 576). Ionisation from those cores is left out.", "on_G₀W₀'s_levels": "The same sum, on ωB97X-D3(BJ)'s orbitals in that basis, with their binding energies from PySCF's G₀W₀ (density-fitted, by analytic continuation), and with no level moved. Each estimates a band of the photoelectron spectrum, without spin–orbit coupling, though beyond about 20 eV a real band often breaks up into satellites. Levels that DFT puts deeper than 40 eV only keep DFT's energies, and are marked so. A level's make-up is Löwdin's, in the free atoms' orbitals.", "dipole_and_polarisability": "ωB97M-V without its VV10 term, in PySCF, with all electrons in x2c-TZVPPall and diffuse functions. The polarisability is the electronic part alone, from the dipole in small static fields."}, "checks_against_measurements": ["On 13 measured peak cross sections of main-group molecules (etchants, CO2 and halides of Si, Ga, Ge and Sn), BEB on Hartree–Fock's levels is off by a mean of 1.54 Å² (20.6%), and it misses the limits that were set beforehand (20% in values, 50% in their differences, and 85% of those with the right sign). Its mean signed error is -9.8%, and its largest is 3.71 Å². Its differences between related molecules are 38% off, and 10 of the 11 that are clearly not zero have the right sign. On those 13, BEB on G₀W₀'s levels is off by 22.7%, and misses the limits too. On 7 more (alcohols, oxides of nitrogen and C2H2), which are too few to judge, the two are off by 12.5% and 20.6%, or 16.1% and 19.5% with a rough value for SiMe4.", "The rates, and the cross sections away from the peak, aren't checked.", "On 240 measured photoelectron bands up to 20 eV, of 50 small closed-shell molecules with no metal (matched in order), G₀W₀ is off by a mean of 0.24 eV (1.6%) and at most 1.0 eV, which passes the limit of 3% that was set beforehand. On 58 measured first bands of closed shells, many with heavy atoms, G₀W₀ is off by a mean of 0.15 eV (1.3%) and at most 0.5 eV, which passes the limit of 3% that was set beforehand. Radicals' aren't checked.", "On 16 measured polarisabilities (of hydrides, halides, three metallocenes and OsO4), ωB97M-V is off by a mean of 0.31 Å³ (3.6%), which passes the limit of 6% that was set beforehand, as do its trends. It had no case like this one, so this counts as unchecked."], "vertical_ionisation_energy_eV": {"ωB97M-V": 8.01, "PBE0-D3(BJ)": 7.9, "r²SCAN-D4": 7.82, "B2GP-PLYP-D3(BJ)": 7.94, "CCSD(T)": 8.02}, "Hartree–Fock_orbitals_[binding_eV,kinetic_eV,electrons]": [[8.1, 14.4, 2, "moved to the ionisation energy"], [10.1, 44.5, 2], [11.2, 36.2, 2], [12.0, 33.0, 2], [12.9, 34.3, 2], [13.2, 32.4, 2], [14.0, 28.6, 2], [14.1, 34.1, 2], [14.4, 29.8, 2], [15.0, 26.7, 2], [15.6, 28.4, 2], [16.6, 27.4, 4], [17.4, 32.0, 2], [17.9, 32.4, 2], [20.2, 33.3, 2], [21.6, 24.6, 2], [25.4, 34.6, 4], [28.1, 40.0, 2], [30.7, 46.9, 2], [32.4, 42.5, 2], [305.6, 435.9, 8], [423.1, 601.9, 4]], "BEB_cross_section_Å²": {"10 eV": 0.702, "12 eV": 1.61, "15 eV": 3.59, "20 eV": 7.86, "30 eV": 14.1, "50 eV": 19.1, "70 eV": 20.0, "100 eV": 19.3, "200 eV": 15.1, "500 eV": 8.77, "1000 eV": 5.29}, "its_peak": {"eV": 71, "Å²": 20.0}, "BEB_rate_coefficient_for_Maxwellian_electrons_m³_per_s": {"kT = 2 eV": {"value": 9e-16, "with_the_methods'_highest_and_lowest_ionisation_energies": [9e-16, 1e-15]}, "kT = 3 eV": {"value": 5.6e-15, "with_the_methods'_highest_and_lowest_ionisation_energies": [5.6e-15, 6e-15]}, "kT = 5 eV": {"value": 3.1e-14, "with_the_methods'_highest_and_lowest_ionisation_energies": [3.1e-14, 3.2e-14]}, "kT = 10 eV": {"value": 1.5e-13, "with_the_methods'_highest_and_lowest_ionisation_energies": [1.5e-13, 1.5e-13]}}, "on_G₀W₀'s_levels": {"G₀W₀_levels_[binding_eV,kinetic_eV,electrons,make-up]": [[7.9, 15.2, 2, "93% Te 5p"], [8.9, 45.6, 2, "85% N 2p"], [10.2, 42.4, 2, "68% N 2p"], [11.1, 30.4, 2, "37% N 2p, 31% Te 5p"], [12.0, 34.7, 2, "64% C 2p, 22% H 1s"], [12.3, 32.4, 2, "56% C 2p, 26% H 1s"], [13.1, 34.4, 2, "44% C 2p, 29% H 1s"], [13.3, 30.1, 4, "48% C 2p, 35% H 1s"], [14.0, 27.1, 2, "57% C 2p, 33% H 1s"], [14.6, 28.9, 2, "42% C 2p, 26% H 1s"], [15.4, 28.1, 4, "56% C 2p, 22% H 1s"], [16.1, 33.4, 2, "38% N 2p, 31% C 2p"], [16.5, 32.0, 2, "46% N 2p, 27% H 1s"], [18.2, 36.4, 2, "26% H 1s, 24% N 2p"], [19.5, 23.8, 2, "48% Te 5s, 28% N 2p"], [22.4, 35.2, 4, "46% C 2s, 32% H 1s"], [24.3, 40.7, 2, "35% C 2s, 21% N 2s"], [26.4, 46.8, 2, "57% N 2s, 26% H 1s"], [27.5, 42.5, 2, "38% N 2s, 28% C 2s"], [279.6, 435.5, 8, "99% C 1s", "DFT's"], [391.9, 601.4, 4, "100% N 1s", "DFT's"]], "BEB_cross_section_Å²": {"8 eV": 0.028, "10 eV": 0.892, "12 eV": 2.09, "15 eV": 4.7, "20 eV": 9.75, "30 eV": 16.7, "50 eV": 21.9, "70 eV": 22.7, "100 eV": 21.7, "200 eV": 16.8, "500 eV": 9.69, "1000 eV": 5.83}, "its_peak": {"eV": 68, "Å²": 22.7}, "BEB_rate_coefficient_for_Maxwellian_electrons_m³_per_s": {"kT = 2 eV": 1.2e-15, "kT = 3 eV": 7.1e-15, "kT = 5 eV": 3.8e-14, "kT = 10 eV": 1.8e-13}, "agreement": "Its first level, at 7.92 eV, is 1% below ωB97M-V's vertical ionisation energy. Its peak is 14% above that on Hartree–Fock's levels, and its rate at kT = 3 eV is 27% above theirs."}, "in_ωB97M-V": {"dipole_moment_D": 2.11, "mean_polarisability_Å³": 16.2}, "atoms_in_ωB97X-D3(BJ)_Å": "Te 0.000 0.000 0.000; N 0.456 -0.297 1.930; H 0.083 -1.152 2.319; H 1.436 -0.207 2.155; C 3.166 -1.499 -0.011; C 2.321 -1.544 -1.294; C 2.700 -0.373 -2.205; C 2.562 -2.869 -2.026; N 0.874 -1.475 -1.010; H 2.858 -2.293 0.688; H 3.049 -0.526 0.492; H 4.237 -1.632 -0.237; H 3.775 -0.397 -2.442; H 2.129 -0.419 -3.145; H 2.479 0.588 -1.715; H 1.950 -2.921 -2.940; H 3.621 -2.972 -2.309; H 2.301 -3.727 -1.383; H 0.474 -2.381 -0.808", "run_times": ["ωB97X-D3(BJ) relaxations of a neutral species, with its vibrations, and its single points in four functionals and with spin–orbit coupling, and its ions at that structure, its Hartree–Fock orbitals and its dipole in small fields, in PySCF (19 atoms): 1,061 s on 8 vCPUs (AMD EPYC).", "ωB97X-D3(BJ) single points of a neutral and its cation, with the neutral's Hartree–Fock orbitals and G0W0 levels, in PySCF (19 atoms): 97 s on 8 vCPUs (AMD EPYC)."]}